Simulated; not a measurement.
{"formula": "Rb4CeDy3S8", "space_group": "R-3m", "property": "Bader charges", "method": {"name": "r²SCAN+rVV10, with Bader's analysis of the density", "program": "our DFT code", "known_error": "In our tests on ten compounds of lanthanides with 4f in the core, our DFT code's charge on the lanthanide was 0.03 to 0.08 e higher than VASP's, and no other element's differed by more."}, "notes": ["A Bader charge is not an oxidation state: in a salt it's usually smaller, and in an alloy it also counts how the atoms share the space.", "Our own script averages the atoms' charges, and gives any maximum of the density on a bond between two like atoms of a non-metal or metalloid to those atoms.", "The remaining notes are on the crystal's structure and ground state.", "Dy is calculated as trivalent, with its 4f electrons held in the core, so their moment and levels are left out. Its PAW file is pslibrary's, regenerated with an added f projector that was set by agreement with VASP.", "r²SCAN leaves the 4f electron of trivalent Ce at the Fermi level, which can make an insulator a metal. A partly filled 4f shell has several states in r²SCAN, and a calculation can end in one that is up to 0.1 eV per atom above the lowest.", "Beside the open 4f shell of trivalent Ce, Eu or Yb, the gap in r²SCAN+rVV10 usually opens at the 4f levels, and was 4 to 8 times too narrow in our tests on five oxides.", "r²SCAN+rVV10 can choose the wrong magnetic order, or give one to a crystal that really has none."], "caution": "The crystal's structure or ground state is in some doubt; see the notes after the results.", "structure": {"cell": {"a": 8.176, "c": 22.825}, "sites": [["Rb", "3a", 0, 0, 0], ["Rb", "9e", 0.5, 0, 0], ["Ce", "3b", 0, 0, 0.5], ["Dy", "9d", 0.5, 0, 0.5], ["S", "6c", 0, 0, 0.231], ["S", "18h", 0.1621, 0.8379, 0.1015]], "relaxed_in": "r²SCAN+rVV10", "starting_structure": "a calculated one from the Alexandria database"}, "values": {"mean_charges_e": {"Rb": 0.8, "Ce": 1.88, "Dy": 1.97, "S": -1.37}, "mean_basin_volumes_Å3": {"Rb": 27.3, "Ce": 20.2, "Dy": 16.0, "S": 32.9}}, "ground_state": {"method": "r²SCAN+rVV10", "program": "our DFT code", "energy_above_hull_meV_per_atom": 6, "magnetic_order_without_the_4f_moments_of_Dy": "ferromagnetic", "kind_of_order_is_decided_in_this_method": false}, "notes_on_the_results": {"notes": ["The remaining notes are on the crystal's structure and ground state.", "The magnetic order is undecided, since the lowest states are too close to rank with confidence."]}, "run_times": {"this_property": ["Our DFT code, r²SCAN+rVV10 single point with Bader charges (16 atoms, 128 k-points, spin-polarised): 27 s on 16 vCPUs (AMD EPYC)."]}}